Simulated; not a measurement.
{"formula": "Ca2RhSnGe", "space_group": "C2/m", "property": "plasma frequency and Fermi velocity", "method": {"name": "r²SCAN", "program": "The DFT code and BoltzTraP2 26.3.1", "known_error": "In our tests on 28 metals, its plasma frequencies missed the measured ones by 13% in the median and were mostly too high, most of all in the magnets Fe and FeSn, at 1.7 and 2.6 times the measured."}, "notes": ["BoltzTraP2 interpolated the bands from 1876 irreducible k-points. The sums over the Fermi surface are at 300 K, without spin–orbit coupling. The plasma frequency is Drude's, unscreened. All electrons are taken to have one mean free path λ, which isn't calculated. Correlations that make electrons heavier are left out."], "structure": {"cell": {"a": 10.8, "b": 4.488, "c": 10.754, "beta": 116.06}, "sites": [["Ca", "4i", 0.009, 0, 0.1843], ["Ca", "4i", 0.1832, 0, 0.6024], ["Rh", "4i", 0.2909, 0, 0.1724], ["Sn", "4i", 0.3349, 0, 0.9419], ["Ge", "4i", 0.4865, 0, 0.6141]], "relaxed_in": "r²SCAN", "starting_structure": "a calculated one from the Open Quantum Materials Database"}, "values": {"plasma_frequency_eV": 3.14, "rms_fermi_velocity_1e5_m_per_s": 4.07, "resistivity_times_mean_free_path_1e-16_ohm_m2": 22.1, "lowest_plasma_frequency_eV": 2.35, "highest_plasma_frequency_eV": 3.95, "resistivity_times_mean_free_path_along_best_axis_1e-16_ohm_m2": 14.8, "resistivity_times_mean_free_path_along_worst_axis_1e-16_ohm_m2": 35.3}, "ground_state": {"method": "r²SCAN", "program": "dft", "energy_above_hull_meV_per_atom": 59, "magnetic_order": "none"}, "notes_on_the_results": {"notes": ["The plasma frequency is 3.95 eV along b, 2.91 at 18° from the normal to the ab plane and 2.35 at 18° from a, with a root mean square of 3.14. On their own k-mesh, these sums have 0.53 states per eV and atom at the Fermi level.", "The resistivity times λ is 14.8 × 10⁻¹⁶ Ω m² along b, 25.2 at 16° from the normal to the ab plane and 35.3 at 16° from a, with a harmonic mean of 22.1."]}, "run_times": {"this_property": ["r²SCAN single point with band energies, 8 runs (10 atoms, 240 k-points): from 17 s to 44 s (both of those: bands at 320 k-points) on 16 vCPUs, summing to 4.6 min.", "BoltzTraP2, band interpolation and Boltzmann transport, 4 runs (10 atoms, 6 bands): from 4 s (112 irreducible k-points) to 18 s (1,876 irreducible k-points) on 4 vCPUs (AMD EPYC), summing to 31 s.", "Together these used 75 vCPU-minutes."]}}